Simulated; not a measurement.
{"formula": "BaCaAl4O8", "space_group": "Imm2", "property": "infrared spectrum", "method": {"name": "r²SCAN, from the harmonic vibrations at Γ and the Born charges", "program": "dft", "known_error": "In our tests of r²SCAN on 200 measured infrared and Raman lines of 41 crystals, half of the frequencies were within 1.6% and nine in ten within 7%, soft ones worst, but no intensity was compared with a measurement."}, "notes": ["By symmetry, the optical modes are 8A2, seen in Raman spectra alone; and 11A1 + 10B1 + 10B2, seen in both Raman and infrared spectra.", "Only a few kinds of bond are examined in naming a mode's motion, so it may also stretch others.", "The lines are at their harmonic, transverse frequencies. Stability away from Γ wasn't calculated. Intensities are areas, averaged over directions and for a mole of the formula as it's written. A relative one has the largest as 100, and is null where symmetry forbids the line. Brackets give the direction of the field that is absorbed. Only the main shares of the kinetic energy are given.", "The remaining notes are on the crystal's structure and ground state.", "The gap in r²SCAN is typically 20 to 30% too narrow, by our tests."], "caution": "Some of these results are doubtful; see the notes after them.", "structure": {"cell": {"a": 8.147, "b": 9.03, "c": 5}, "sites": [["Ba", "2a", 0, 0, 0], ["Ca", "2b", 0, 0.5, 0.4321], ["Al", "8e", 0.2047, 0.333, 0.9572], ["O", "4c", 0.2046, 0, 0.5592], ["O", "4d", 0, 0.3304, 0.0639], ["O", "8e", 0.2077, 0.3253, 0.6048]], "relaxed_in": "r²SCAN", "starting_structure": "a calculated one, made by putting other elements into a structure from the Materials Project or the Crystallography Open Database and relaxing it with the learned potential PET-OMat"}, "values": {"infrared_active_lines": 31, "strongest_line_cm-1": 793, "its_intensity_km_per_mol": 1043, "total_intensity_km_per_mol": 8674, "highest_polar_longitudinal_frequency_cm-1": 953, "lines": [{"frequency_cm-1": 85, "symmetry": "A1 (∥ c)", "relative_intensity": 7, "raman_active": true, "kinetic_energy": "Ba 66%, O 16%"}, {"frequency_cm-1": 106, "symmetry": "B2 (∥ b)", "relative_intensity": 8, "raman_active": true, "kinetic_energy": "Ba 62%, O 16%"}, {"frequency_cm-1": 113, "symmetry": "B1 (∥ a)", "relative_intensity": 18, "raman_active": true, "kinetic_energy": "Ba 62%, O 24%"}, {"frequency_cm-1": 155, "symmetry": "B1 (∥ a)", "relative_intensity": 11, "raman_active": true, "kinetic_energy": "Ca 60%, O 34%"}, {"frequency_cm-1": 167, "symmetry": "A1 (∥ c)", "relative_intensity": 18, "raman_active": true, "kinetic_energy": "O 64%, Ca 30%"}, {"frequency_cm-1": 191, "symmetry": "B2 (∥ b)", "relative_intensity": 16, "raman_active": true, "kinetic_energy": "O 52%, Ca 29%, Al 15%"}, {"frequency_cm-1": 208, "symmetry": "B2 (∥ b)", "relative_intensity": 19, "raman_active": true, "kinetic_energy": "O 73%, Ca 27%"}, {"frequency_cm-1": 218, "symmetry": "A2", "relative_intensity": null, "raman_active": true, "kinetic_energy": "Al 55%, O 45%"}, {"frequency_cm-1": 229, "symmetry": "A1 (∥ c)", "relative_intensity": 10, "raman_active": true, "kinetic_energy": "O 71%, Ca 23%"}, {"frequency_cm-1": 231, "symmetry": "B1 (∥ a)", "relative_intensity": 13, "raman_active": true, "kinetic_energy": "O 70%, Ca 19%"}, {"frequency_cm-1": 256, "symmetry": "A2", "relative_intensity": null, "raman_active": true, "kinetic_energy": "O 69%, Al 31%"}, {"frequency_cm-1": 264, "symmetry": "B2 (∥ b)", "relative_intensity": 0, "raman_active": true, "kinetic_energy": "O 59%, Al 21%, Ca 20%"}, {"frequency_cm-1": 276, "symmetry": "A2", "relative_intensity": null, "raman_active": true, "kinetic_energy": "O 54%, Al 46%"}, {"frequency_cm-1": 281, "symmetry": "A1 (∥ c)", "relative_intensity": 5, "raman_active": true, "kinetic_energy": "O 63%, Ca 31%"}, {"frequency_cm-1": 312, "symmetry": "B1 (∥ a)", "relative_intensity": 4, "raman_active": true, "kinetic_energy": "O 60%, Al 32%"}, {"frequency_cm-1": 327, "symmetry": "A2", "relative_intensity": null, "raman_active": true, "kinetic_energy": "Al 62%, O 38%"}, {"frequency_cm-1": 358, "symmetry": "A1 (∥ c)", "relative_intensity": 8, "raman_active": true, "kinetic_energy": "O 85%"}, {"frequency_cm-1": 361, "symmetry": "B2 (∥ b)", "relative_intensity": 6, "raman_active": true, "kinetic_energy": "O 72%, Al 28%"}, {"frequency_cm-1": 375, "symmetry": "B1 (∥ a)", "relative_intensity": 5, "raman_active": true, "kinetic_energy": "O 77%, Al 19%"}, {"frequency_cm-1": 378, "symmetry": "A1 (∥ c)", "relative_intensity": 5, "raman_active": true, "kinetic_energy": "O 77%, Al 23%"}, {"frequency_cm-1": 445, "symmetry": "B1 (∥ a)", "relative_intensity": 44, "raman_active": true, "kinetic_energy": "O 53%, Al 47%"}, {"frequency_cm-1": 456, "symmetry": "B2 (∥ b)", "relative_intensity": 48, "raman_active": true, "kinetic_energy": "O 65%, Al 33%"}, {"frequency_cm-1": 464, "symmetry": "A1 (∥ c)", "relative_intensity": 27, "raman_active": true, "kinetic_energy": "O 74%, Al 26%"}, {"frequency_cm-1": 490, "symmetry": "A1 (∥ c)", "relative_intensity": 2, "raman_active": true, "kinetic_energy": "O 78%, Al 22%"}, {"frequency_cm-1": 539, "symmetry": "A2", "relative_intensity": null, "raman_active": true, "kinetic_energy": "O 72%, Al 28%", "motion": "stretches Al–O"}, {"frequency_cm-1": 580, "symmetry": "B2 (∥ b)", "relative_intensity": 0, "raman_active": true, "kinetic_energy": "Al 61%, O 38%"}, {"frequency_cm-1": 617, "symmetry": "A1 (∥ c)", "relative_intensity": 53, "raman_active": true, "kinetic_energy": "Al 68%, O 31%", "motion": "stretches Al–O"}, {"frequency_cm-1": 627, "symmetry": "B1 (∥ a)", "relative_intensity": 42, "raman_active": true, "kinetic_energy": "O 57%, Al 43%", "motion": "stretches Al–O"}, {"frequency_cm-1": 664, "symmetry": "B2 (∥ b)", "relative_intensity": 39, "raman_active": true, "kinetic_energy": "Al 57%, O 43%", "motion": "stretches Al–O"}, {"frequency_cm-1": 676, "symmetry": "A1 (∥ c)", "relative_intensity": 47, "raman_active": true, "kinetic_energy": "Al 61%, O 38%", "motion": "stretches Al–O"}, {"frequency_cm-1": 677, "symmetry": "B1 (∥ a)", "relative_intensity": 10, "raman_active": true, "kinetic_energy": "Al 55%, O 44%", "motion": "stretches Al–O"}, {"frequency_cm-1": 782, "symmetry": "A2", "relative_intensity": null, "raman_active": true, "kinetic_energy": "O 72%, Al 28%", "motion": "stretches Al–O"}, {"frequency_cm-1": 786, "symmetry": "B2 (∥ b)", "relative_intensity": 65, "raman_active": true, "kinetic_energy": "O 77%, Al 23%", "motion": "stretches Al–O"}, {"frequency_cm-1": 793, "symmetry": "A1 (∥ c)", "relative_intensity": 100, "raman_active": true, "kinetic_energy": "O 72%, Al 28%", "motion": "stretches Al–O"}, {"frequency_cm-1": 797, "symmetry": "B1 (∥ a)", "relative_intensity": 39, "raman_active": true, "kinetic_energy": "O 70%, Al 30%", "motion": "stretches Al–O"}, {"frequency_cm-1": 802, "symmetry": "B2 (∥ b)", "relative_intensity": 86, "raman_active": true, "kinetic_energy": "O 75%, Al 25%", "motion": "stretches Al–O"}, {"frequency_cm-1": 814, "symmetry": "A2", "relative_intensity": null, "raman_active": true, "kinetic_energy": "O 69%, Al 31%", "motion": "stretches Al–O"}, {"frequency_cm-1": 885, "symmetry": "B1 (∥ a)", "relative_intensity": 81, "raman_active": true, "kinetic_energy": "O 81%, Al 19%", "motion": "stretches Al–O"}, {"frequency_cm-1": 898, "symmetry": "A2", "relative_intensity": null, "raman_active": true, "kinetic_energy": "O 81%, Al 19%", "motion": "stretches Al–O"}]}, "ground_state": {"method": "r²SCAN", "program": "dft", "energy_above_hull_meV_per_atom": 0, "magnetic_order": "none"}, "notes_on_the_results": {"notes": ["The second strongest line, at 802 cm⁻¹, is 86% as strong as the strongest, so a small error could make them change places.", "The Born charges, as means over directions and each element's atoms, are 2.67 for Ba, 2.41 for Ca, 2.51 for Al and −1.89 for O. A line's dipole needn't follow from the mean Born charges, since their principal values run from −2.39 to −1.50 for O."]}, "run_times": {"this_property": ["r²SCAN DFPT Γ-point phonons, permittivity and Born charges with their ground state (14 atoms, 45 k-points, further k-points of its own for the field's response): 22 s on 16 vCPUs (AMD EPYC)."]}}